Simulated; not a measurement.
{"step": "MoO2Cl2* → MoO2Cl* + Cl*", "covered_by": "CO*, 8 in the cell, or 7.2 a nm²", "face": "Mo(321)", "about": "Part of a network of reactions for the thermal atomic layer deposition of Mo on itself. The slab was cut from the crystal at rev-vdW-DF2's lattice (a = 3.149 Å), and is 8.2 Å thick, with its lowest 45% of atoms held. It has narrow (110) terraces, between close-packed steps. In rev-vdW-DF2's tests of this slab with Cl, CO and an adatom, a finer k-mesh than the energies' moved an energy of adsorption by up to 0.02 eV (0.9%), a wider cell (where the site was the same) by 0.010 eV (0.5%), and more held layers by 0.007 eV (0.4%), where the percentages are of those energies' mean size.", "method": "Plane-wave PAW DFT in our DFT code. rev-vdW-DF2 made the structures and vibrations, from starts that learned potentials proposed, and r²SCAN+rVV10, optB88-vdW and RPBE are single points on those structures. optB88-vdW is close kin to rev-vdW-DF2, so their agreement shows little. RPBE has no dispersion, so it binds large fragments too weakly, to the slab and to each other. A star marks what is adsorbed. Energies are electronic, with no zero-point energy unless they say so. PET-MAD ran with D3 dispersion. The slab is Mo66, with its lowest 30 atoms held, in a cell of 1.11 nm² by 25 Å, with a dipole correction. Its k-mesh is 2×2 shifted for structures and 3×3 for energies, which are extrapolated from a Gaussian smearing of 0.2 eV. Each energy had a search for lower electronic states. rev-vdW-DF2's also tested for a magnet, and the other methods have spin only where it found one. In a bond or a structure the slab's atoms are marked (s) and the layer's (l), and z is from the slab's highest atom under the layer alone. Atoms count as bonded within 1.22 times the sum of their covalent radii plus 0.1 Å, and hollows of different stacking aren't told apart. Wavenumbers are with the slab held still, so by the reduced mass the stretch of a bond to one of its atoms is too low, by up to about half where that atom is much the lighter. The layer is held still too, so the stretch of a heavy atom's bond to one of its light atoms can be several times too low. The layer's copies are spectators, and whatever the equation names is added to them. Every structure has that same count, which stay whole on the slab but are arranged anew, and its energy is taken against the layer alone, as its own search arranged it, which needn't be the lowest way. What is added can squeeze the spectators into the rest of a small cell, which can cost more than on a wide face at this coverage. Only a metal atom that is added, bare or in a complex, may bond to spectators, and not if one of its ligands is their like. Any other bond to one counts as another species, and so as another step. Whether such a layer would form, or last at a process's temperature, isn't tested here. Each reactant and product is at its lowest found, in a cell of its own with the whole layer. But MoO2Cl2* was sought by landing the free molecule, so a lower form may lie behind a barrier. A path may pass through such a form, and the values still count from the given one.", "the_layer_alone_in_rev-vdW-DF2": {"copies_by_their_bonds": {"C to 4 Mo; O to 1 Mo": 4, "C to 3 Mo; O to 2 Mo": 2, "C to 2 Mo; O to 1 Mo": 1, "C to 2 Mo": 1}}, "search": "The learned potential PET-MAD began 18 scans and 40 guesses with the bonds half made, tried tops in 112 further arrangements of the spectators, and refined the lowest. DFT tried 3 of its lowest paths, and a lower one may exist. Moves between sites, of the spectators too, are taken to be faster than the step.", "known_errors": ["Against 15 barriers of small molecules on Ru, Rh, Ir and NiAl, derived from measurements (three are those of functionals that match molecular beams, one of them RPBE), the mean absolute error was 0.41 eV (46% of the mean size) in rev-vdW-DF2, 0.50 (55%) in r²SCAN+rVV10, 0.35 (39%) in optB88-vdW and 0.16 (18%) in RPBE. On average rev-vdW-DF2 put the 7 from the gas 0.56 eV (77%) too low, the 5 splittings on the surface 0.29 eV (31%) too low and the 3 recombinations 0.28 eV (22%) too high. In rev-vdW-DF2, 29 differences between them of over 0.2 eV (0.87 on average) were 58% off, and 86% had the right sign. So rev-vdW-DF2 missed our pass mark (0.2 eV and 25%, with differences under 50% off and 85% right in sign). RPBE met it. Trends between faces are barely tested. No measured case had a halogen, a precursor or a large ligand, or was on Mo or a silicide.", "In all 26 whole reactions that were checked against tabulated enthalpies (of metal halides, carbonyls and RuO₄), all four methods put the way from the gaseous precursor to the film too far uphill, by a mean 1.6 to 1.9 eV a molecule (47% to 57% of the mean size). Their spread doesn't show this error, and how it's shared among the steps is unknown.", "That check is of clean faces. Among spectators only two values were checked, water's binding among O on Ru and CO's barrier to burning among O on Rh (with 0.44 of a layer, against the measured 0.5), and the mean absolute error was 0.18 eV (20% of the mean size) in rev-vdW-DF2, 0.33 (37%) in r²SCAN+rVV10, 0.18 (21%) in optB88-vdW and 0.27 (30%) in RPBE. These are too few for a pass.", "A lower arrangement may exist. A fragment that is no step's reactant has seldom had such a start.", "Of 161 random states and tops on covered faces, a search twice as long from another seed found one lower by over 0.1 eV for 29 (18%), by 1.12 eV at most, and only a higher one for 25. It found one for 1 of the 2 that had none.", "In 14 random cases with no spin in the narrower cells, VASP's r²SCAN+rVV10 gave the saddles' heights over their two ends within 0.008 eV of this program's on average (1.0% of their mean size), and 0.04 eV at worst."], "outcome": "The top is a saddle that was converged on DFT's forces, with a negative curvature along its mode. DFT relaxations from its two sides gave the structures before and after it. Those could stop at 0.05 eV/Å, so either may be a shelf and no true minimum.", "top_above_the_reactants_eV": {"covered": {"rev-vdW-DF2": 0.59, "r²SCAN+rVV10": 0.6, "optB88-vdW": 0.73, "RPBE": 1.06, "range": "0.47 eV, 63% of their mean size (0.14 eV without RPBE)"}}, "top_above_the_free_molecule_eV": {"covered": {"rev-vdW-DF2": -3.84, "r²SCAN+rVV10": -4.15, "optB88-vdW": -3.82, "RPBE": -1.39, "range": "2.76 eV, 84% of their mean size (0.33 eV without RPBE)", "signs": "agree"}}, "entrance": "PET-MAD pressed the molecule through the layer onto the slab and lifted it off in several ways, and DFT relaxed only the highest point of the lowest one or two, with the height of its centre held and springs that keep its bonds from stretching far, which can raise it. A point whose layer then moved by over 0.8 Å is passed over, so the easiest way in may be lower. It lay 4.3 Å from the slab, and at -0.25 eV against the free molecule in rev-vdW-DF2. So no clear barrier over the gas was seen, but the potential may hide one further in.", "rates": {"about": "By transition-state theory, at kT/h over the highest in free energy of the top and the two sides, with no tunnelling, diffusion or count of equivalent paths. Where two fragments meet, a constant is per site, and is to be multiplied by both coverages. The adsorbate's atoms vibrate harmonically on a rigid slab, with imaginary modes and those under 50 cm⁻¹ raised to that, which understates the entropy of what is loosely bound. They leave out the layer's own vibrations and the entropy of its arrangements. The products apart have no energy here, so no rise to them is counted.", "°C": [200, 300, 400], "forward": {"rev-vdW-DF2_zero_point_change_to_the_top_eV": -0.02, "rev-vdW-DF2_prefactor_over_the_top_at_300_°C_per_s": "7.5e+12", "log10_rate_constant_per_s": {"rev-vdW-DF2": [6.7, 7.8, 8.6], "r²SCAN+rVV10": [6.6, 7.7, 8.5], "optB88-vdW": [5.3, 6.6, 7.6], "RPBE": [1.7, 3.7, 5.1], "range": [5.0, 4.1, 3.5], "range_without_RPBE": [1.4, 1.2, 1.0]}}, "from_the_gas": {"about": "Of an ideal gas that is trapped at every collision, and then either leaves or takes this step, on 15 sites a nm². It assumes a free way to where the path begins, which may be a ready hole in the layer, so the real chance may be orders of magnitude lower.", "collisions_per_site_and_s_at_10_Pa": [5700.0, 5200.0, 4800.0], "log10_chance_per_collision_if_the_way_in_is_free": {"rev-vdW-DF2": [0.0, 0.0, 0.0], "r²SCAN+rVV10": [0.0, 0.0, 0.0], "optB88-vdW": [0.0, 0.0, 0.0], "RPBE": [0.0, 0.0, 0.0], "range": [0.0, 0.0, 0.0], "range_without_RPBE": [0.0, 0.0, 0.0]}}}, "in_rev-vdW-DF2": {"apart": {"MoO2Cl2*": "Mo to 6 Mo; Cl to 2 Mo; Cl to 1 Mo; O to 2 Mo; O to 3 Mo"}, "along_the_path": {"before": {"eV_against_the_top_on_the_structures_mesh": -0.11, "parting_Mo1–Cl3_Å": 2.62, "bonded": "Mo to 4 Mo; Cl to 2 Mo; Cl to 3 Mo; O to 2 Mo; O to 3 Mo"}, "top": {"eV_against_the_top_on_the_structures_mesh": 0.0, "parting_Mo1–Cl3_Å": 3.06, "bonded": "Mo to 4 Mo; Cl to 1 Mo; Cl to 3 Mo; O to 2 Mo; O to 3 Mo"}, "after": {"eV_against_the_top_on_the_structures_mesh": -1.54, "parting_Mo1–Cl3_Å": 3.9, "bonded": "Mo to 6 Mo; Cl to 1 Mo; Cl to 3 Mo; O to 2 Mo; O to 3 Mo; Mo to a spectator's C"}}, "at_the_top": {"bonds_to_the_slab_Å": {"Mo1–Mo(s)": [2.68, 2.69, 2.76, 3.18], "Cl2–Mo(s)": [2.56], "Cl3–Mo(s)": [2.53, 2.54, 2.61], "O4–Mo(s)": [1.94, 2.25], "O5–Mo(s)": [2.05, 2.16, 2.21]}, "own_bonds_Å": {"Mo1–Cl2": 2.41, "Mo1–O4": 1.93, "Mo1–O5": 2.08}, "bader_charge_e": -2.02, "bader_charges_e": {"Mo1": 1.14, "Cl2": -0.49, "Cl3": -0.54, "O4": -1.02, "O5": -1.12}, "work_function_eV": {"the_layer_alone": 5.71, "with_it": 5.71}, "wavenumbers_cm-1": "50i 106 125 147 152 162 194 195 230 300 352 403 439 466 605", "to_the_nearest_spectators_Å": ["Cl2–O(l) 2.77", "Cl3–C(l) 3.32", "Cl3–C(l) 3.37"], "structure_Å": "Mo1 0.00 0.00 0.84; Cl2 -2.03 0.12 2.14; Cl3 -0.18 3.04 1.18; O4 -0.48 -1.86 1.11; O5 1.82 0.97 0.57; Mo(s) -0.41 -0.56 -1.75; Mo(s) 0.61 1.91 -0.95; Mo(s) 2.60 -0.11 -0.99; Mo(s) -2.31 -1.22 -0.03; Mo(s) -1.41 3.91 -0.85; Mo(s) 1.50 4.48 -0.21; Mo(s) -0.42 -3.35 -0.14; Mo(s) 3.37 2.44 -0.02; O(l) -3.38 2.26 1.03; C(l) 3.07 3.24 1.82; C(l) -1.92 5.76 0.23"}}, "notes": ["On the clean face's lowest proposed path DFT found no saddle, as it only falls towards the products, so there is no top to compare."], "doubts": ["Some of these results are doubtful; see the notes after them."], "notes_on_the_results": {"doubts": ["On PET-MAD 12 of 56 starts of MoO2Cl2* broke up, so it may split where it reaches the slab, as most of those starts put it in a ready hole in the layer. Its state is only the lowest that stayed whole.", "In rev-vdW-DF2 2 of 5 starts of MoO2Cl2* on the clean face didn't stay as they were. The lowest of those became MoO2Cl* + Cl*, 0.04 eV above the given state, which may be short-lived.", "On PET-MAD 71 of 112 starts of MoO2Cl2* on the clean face broke up, so it may split as it lands. Its state is only the lowest that stayed whole.", "The top, with the layer, moves an atom of the slab by about 0.76 Å, so it doesn't simply lie on the face as that was cut."]}, "run_times": ["a search for a fragment's layers with the learned potential PET-MAD (110 atoms): 4,876 s on 16 vCPUs (AMD EPYC).", "anneals by molecular dynamics, and relaxations with a learned potential, and not DFT (82 atoms): 76 s on one shared H100.", "relaxations with a learned potential, and not DFT (82 atoms): 2 s on one shared H100.", "rev-vdW-DF2 relaxation of a slab in our DFT code, 5 runs (82 atoms): 141 to 471 s each on 16 vCPUs (AMD EPYC, Intel Xeon).", "rev-vdW-DF2 single point on a slab in our DFT code, with a search for lower electronic states, 3 runs (82 to 87 atoms): 53 to 1,184 s each on 16 vCPUs (AMD EPYC, Intel Xeon).", "a search for a fragment's poses with the learned potential PET-MAD (71 atoms): 1,228 s on 16 vCPUs (AMD EPYC).", "a search for a step's saddles with the learned potential PET-MAD, 2 runs (71 to 87 atoms): 503 to 981 s each on 16 vCPUs (AMD EPYC).", "a search for a fragment's poses among spectators with the learned potential PET-MAD (87 atoms): 977 s on 16 vCPUs (AMD EPYC).", "rev-vdW-DF2 search for a saddle and its ends in our DFT code, with the learned potential PET-MAD choosing the steps (87 atoms): 2,190 s on 16 vCPUs (Intel Xeon).", "r²SCAN+rVV10 single point on a slab in our DFT code, with a search for lower electronic states, 2 runs (82 to 87 atoms): 192 to 290 s each on 16 vCPUs (AMD EPYC, Intel Xeon).", "optB88-vdW single point on a slab in our DFT code, with a search for lower electronic states, 2 runs (82 to 87 atoms): 89 to 181 s each on 16 vCPUs (AMD EPYC, Intel Xeon).", "RPBE single point on a slab in our DFT code, with a search for lower electronic states, 2 runs (82 to 87 atoms): 74 to 129 s each on 16 vCPUs (AMD EPYC, Intel Xeon).", "rev-vdW-DF2 force constants of an adsorbate by finite differences in our DFT code (87 atoms): 426 s on 16 vCPUs (AMD EPYC)."]}